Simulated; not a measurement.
{"formula": "Au2CuSi", "space_group": "Imm2", "property": "Mössbauer parameters", "of": {"nucleus": "197Au"}, "method": {"name": "r²SCAN", "program": "dft", "known_error": "Those of linear gold(I) were 11 to 38% too small, and those of square-planar gold(III) up to 1.9 mm/s off, most of all where the measured one is near zero."}, "notes": ["Spin–orbit coupling is left out, which can move the gradients at and beside Au. In our tests it moved some heavy elements' by next to nothing, and Bi's in Bi₂Se₃ by over half."], "structure": {"cell": {"a": 3.782, "b": 7.429, "c": 4.726}, "sites": [["Au", "4d", 0, 0.3082, 0], ["Cu", "2a", 0, 0, 0.2394], ["Si", "2a", 0, 0, 0.7439]], "relaxed_in": "r²SCAN", "starting_structure": "a calculated one from the Alexandria database"}, "values": {"sites": {"Au": {"isomer_shift_mm_per_s": null, "quadrupole_splitting_mm_per_s": -2.03, "Vzz_1e21_V_per_m2": -19.0, "asymmetry": 0.21, "Vzz_axis": "along b (towards a neighbouring Au)"}}}, "ground_state": {"method": "r²SCAN", "program": "dft", "energy_above_hull_meV_per_atom": 55, "magnetic_order": "none"}, "notes_on_the_results": {"notes": ["The parameters are for atoms at rest. Velocities are for the γ ray of 77.3 keV. The splitting has the sign of eQVzz, for the ground level's tabulated quadrupole moment Q of +547 mb (Stone, IAEA, INDC(NDS)-0833, 2021).", "At Au the isomer shift comes out as +1.87 mm/s.", "By Löwdin's projections in the DFT code, Au's d orbitals hold 9.66 electrons, and dxy + dx²−y² − (dxz + dyz)/2 − dz² is +0.04, with z along the axis of Vzz. These counts move charge from anions to cations, so they compare only between sites with like neighbours, and to about 0.03 electron. A positive imbalance makes Vzz more positive, but uneven p orbitals, which aren't counted, often outweigh it.", "The isomer shift is against a source in Pt, from the density at the nucleus by a straight line that is fitted to the measured shifts of 12 sites. It misses those by nearly a fifth of their range, so the shift isn't given as a value."]}, "run_times": {"this_property": ["r²SCAN single point with electric field gradients (4 atoms, 15,360 k-points): 6.0 min on 4 vCPUs (Intel Xeon).", "r²SCAN single point with electric field gradients on a coarser k-mesh as a check (4 atoms, 6,480 k-points): 56 s on 4 vCPUs (Intel Xeon).", "r²SCAN single point (4 atoms, 3,645 k-points): 59 s on 4 vCPUs (AMD EPYC).", "Together these used 32 vCPU-minutes."]}}